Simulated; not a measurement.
{"formula": "CoPtTaO6", "space_group": "P4_2nm", "property": "spin–orbit splittings at the band edges", "method": {"name": "r²SCAN with spin–orbit coupling", "program": "dft", "known_error": "In our tests on 11 semiconductors with no atom heavier than tellurium, r²SCAN's split-off energies were typically 5% under the measured ones (in Carrier and Wei, arXiv:cond-mat/0403409), while its gaps are usually too narrow, and its spin splittings have had only one test against measurement (Sakano et al., arXiv:1205.3005)."}, "notes": ["The bands, and so the gap, were made self-consistent with spin–orbit coupling, with no atom moved.", "Coordinates of k are in the reciprocal axes of the conventional cell.", "The remaining notes are on the crystal's structure and ground state.", "In a compound of low-spin Fe, Co or Ni without moments, the gap in r²SCAN+U can be too wide as well as too narrow."], "values": {"r²SCAN_gap_without_the_coupling_eV": 0.94, "r²SCAN_gap_with_the_coupling_eV": 0.95, "valence_top_at": "near k = (0.24, 0.24, 0.01)", "conduction_bottom_at": "Γ", "valence_spin_splitting_meV": 63, "conduction_spin_splitting_meV": 0, "conduction_spin_splitting_coefficient_α_eV_Å": "under 0.05"}, "structure": {"cell": {"a": 4.571, "c": 9.012}, "sites": [["Co", "2a", 0, 0, 0], ["Pt", "2a", 0, 0, 0.3357], ["Ta", "2a", 0, 0, 0.665], ["O", "4c", 0.1903, 0.1903, 0.1615], ["O", "4c", 0.1915, 0.1915, 0.8353], ["O", "4c", 0.2068, 0.2068, 0.5069]], "relaxed_in": "r²SCAN+U (U = 2.3 eV on Co)", "starting_structure": "a calculated one from the Alexandria database"}, "ground_state": {"method": "r²SCAN+U", "program": "dft", "energy_above_hull_meV_per_atom": 46, "magnetic_order": "none"}, "notes_on_the_results": {"notes": ["Without the coupling, neither edge is a threefold level that lies clear of the other bands, so no split-off energy is given.", "Spins at the valence edge: the band's two branches lie 63 meV apart. The edge is a valley away from the k-points at which time reversal makes them meet, so it has no linear coefficient. Of such points the band comes nearest to the edge at A, 98 meV lower, near which its branches part by 2αk, with α of 0.09 eV Å across [0 0 1] and next to nothing along it.", "Spins at the conduction edge: the band's two branches lie within 1 meV of each other. Near Γ they have no splitting that is linear in k, or one with a coefficient under 0.05 eV Å. The fit gives about 0.024, which is too small to be resolved here."]}, "run_times": {"this_property": ["r²SCAN single point, 2 runs (18 atoms): 13 s (75 k-points) and 21 s (192 k-points) on 4 vCPUs (Intel Xeon).", "r²SCAN single point with band energies (18 atoms, 128 k-points, bands at 72 k-points): 10 s on 16 vCPUs (Intel Xeon).", "r²SCAN single point with band energies (18 atoms, 128 k-points, bands at 10 k-points): 13 s on 4 vCPUs (Intel Xeon).", "r²SCAN+SOC single point with band energies (18 atoms, 72 k-points, with a search for the band edges over many further k-points): 37 s on 16 vCPUs (AMD EPYC).", "Together these used 16 vCPU-minutes."]}}